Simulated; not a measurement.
{"fragment": "Si2Cl6", "formula": "Si2Cl6", "covered_by": "Cl*, 8 in the cell, or 6.8 a nm²", "face": "CoSi(100)", "about": "Part of a network of reactions for the thermal atomic layer deposition of CoSi on itself. The slab was cut from the crystal at rev-vdW-DF2's lattice (a = 4.419 Å), and is 7.5 Å thick, with its lowest 50% of atoms held and Co and Si outermost. In rev-vdW-DF2 it had the lowest surface energy, by only 1 to 3%, of 29 endings of 6 low-index faces that aren't polar, each in its smallest cell, at chemical potentials midway between those of the film's equilibria with its two neighbouring solids. In rev-vdW-DF2's tests of this slab with Cl, CO and an adatom, a finer k-mesh than the energies' moved an energy of adsorption by up to 0.008 eV (0.5%), a wider cell (where the site was the same) by 0.005 eV (0.3%), and more held layers by 0.01 eV (0.7%), where the percentages are of those energies' mean size. The clean slab has no moment in rev-vdW-DF2, but r²SCAN+rVV10 has a magnetic state that is 20 meV an atom lower, which isn't used.", "method": "Plane-wave PAW DFT in our DFT code. rev-vdW-DF2 made the structures and vibrations, from starts that learned potentials proposed, and r²SCAN+rVV10, optB88-vdW and RPBE are single points on those structures. optB88-vdW is close kin to rev-vdW-DF2, so their agreement shows little. RPBE has no dispersion, so it binds large fragments too weakly, to the slab and to each other. A star marks what is adsorbed. Energies are electronic, with no zero-point energy unless they say so. PET-MAD ran with D3 dispersion. The slab is Co48Si48, with its lowest 48 atoms held, in a cell of 1.17 nm² by 27.5 Å, with a dipole correction. Its k-mesh is 2×2 shifted for structures and 3×3 for energies, which are extrapolated from a Gaussian smearing of 0.2 eV. Each energy had a search for lower electronic states. rev-vdW-DF2's also tested for a magnet, and the other methods have spin only where it found one. In a bond or a structure the slab's atoms are marked (s) and the layer's (l), and z is from the slab's highest atom under the layer alone. Atoms count as bonded within 1.22 times the sum of their covalent radii plus 0.1 Å, and hollows of different stacking aren't told apart. Wavenumbers are with the slab held still, so by the reduced mass the stretch of a bond to one of its atoms is too low, by up to about half where that atom is much the lighter. The layer is held still too, so the stretch of a heavy atom's bond to one of its light atoms can be several times too low. The layer's copies are spectators, and whatever the equation names is added to them. Every structure has that same count, which stay whole on the slab but are arranged anew, and its energy is taken against the layer alone, as its own search arranged it, which needn't be the lowest way. What is added can squeeze the spectators into the rest of a small cell, which can cost more than on a wide face at this coverage. Only a metal atom that is added, bare or in a complex, may bond to spectators, and not if one of its ligands is their like. Any other bond to one counts as another species, and so as another step. Whether such a layer would form, or last at a process's temperature, isn't tested here.", "the_layer_alone_in_rev-vdW-DF2": {"copies_by_their_bonds": {"Cl to 1 Co and 1 Si": 4, "Cl to 1 Co": 2, "Cl to 1 Si": 2}}, "known_errors": ["Against 9 binding energies of H, O and small molecules on Ru, Rh and Ir, derived from measurements, the mean absolute error was 0.33 eV (29% of the mean size) in rev-vdW-DF2, 0.49 (43%) in r²SCAN+rVV10, 0.33 (29%) in optB88-vdW and 0.29 (25%) in RPBE. In rev-vdW-DF2, all of them were too strong. RPBE's error is mostly that of NH₃ and two alkanes, which it binds too weakly or not at all. In rev-vdW-DF2, 7 differences between them of over 0.2 eV (0.61 on average) were 25% off, and 100% had the right sign. So rev-vdW-DF2 missed our pass mark (0.2 eV and 25%, with differences under 50% off and 85% right in sign). Trends between faces are barely tested. No measured case had a halogen, a precursor or a large ligand, or was on Mo or a compound.", "That check is of clean faces. Among spectators only two values were checked, water's binding among O on Ru and CO's barrier to burning among O on Rh (with 0.44 of a layer, against the measured 0.5), and the mean absolute error was 0.18 eV (20% of the mean size) in rev-vdW-DF2, 0.33 (37%) in r²SCAN+rVV10, 0.18 (21%) in optB88-vdW and 0.27 (30%) in RPBE. These are too few for a pass.", "A lower arrangement may exist. A fragment that is no step's reactant has seldom had such a start.", "Of 161 random states and tops on covered faces, a search twice as long from another seed found one lower by over 0.1 eV for 29 (18%), by 1.12 eV at most, and only a higher one for 25. It found one for 1 of the 2 that had none.", "In 14 random cases with no spin in the narrower cells, VASP's r²SCAN+rVV10 gave the saddles' heights over their two ends within 0.008 eV of this program's on average (1.0% of their mean size), and 0.04 eV at worst."], "search": "The learned potential PET-MAD relaxed 56 starts, and then 48 changes to the lowest. The starts brought the free molecule down onto the layer or into a hole in it, or took its poses from the clean face, so a lower form may lie behind a barrier. Another learned potential relaxed the lowest again. DFT relaxed 5 of the proposed structures.", "reaction": "Si2Cl6(g) → Si2Cl6*", "its_energy_eV": {"covered": {"rev-vdW-DF2": -0.47, "r²SCAN+rVV10": -0.51, "optB88-vdW": -0.67, "RPBE": 0.37, "range": "1.04 eV, 206% of their mean size (0.20 eV without RPBE)", "signs": "differ, but only by RPBE's"}, "clean": {"rev-vdW-DF2": -1.74, "r²SCAN+rVV10": -1.86, "optB88-vdW": -1.77, "RPBE": 0.14}}, "rise_from_the_clean_face_eV": {"rev-vdW-DF2": 1.28, "r²SCAN+rVV10": 1.35, "optB88-vdW": 1.1, "RPBE": 0.23, "range": "1.12 eV, 113% of their mean size (0.25 eV without RPBE)", "signs": "agree"}, "in_rev-vdW-DF2": {"bonded": "it lies clear of the slab", "bonded_on_the_clean_face": "Cl to 1 Co (×3); Si to 1 Co", "bonds_to_the_slab_Å": "none, and the nearest contact is 4.12 Å", "own_bonds_Å": {"Cl1–Si2": 2.05, "Si2–Cl3": 2.05, "Si2–Cl4": 2.05, "Si2–Si5": 2.35, "Si5–Cl6": 2.05, "Si5–Cl7": 2.05, "Si5–Cl8": 2.05}, "bader_charge_e": 0.01, "bader_charges_e": {"Cl1": -0.72, "Si2": 2.14, "Cl3": -0.71, "Cl4": -0.72, "Si5": 2.16, "Cl6": -0.71, "Cl7": -0.72, "Cl8": -0.71}, "work_function_eV": {"the_layer_alone": 6.11, "with_it": 6.04}, "wavenumbers_cm-1": "6 11 20 26 28 35 43 64 71 116 117 127 164 166 197 198 227 330 432 561 565 571 581 591", "to_the_nearest_spectators_Å": ["Cl1–Cl(l) 3.48", "Cl1–Cl(l) 3.52", "Cl6–Cl(l) 3.53"], "structure_Å": "Cl1 0.00 0.00 3.30; Si2 1.03 -0.39 5.03; Cl3 -0.31 -0.91 6.49; Cl4 2.33 -1.94 4.71; Si5 2.19 1.53 5.73; Cl6 3.86 1.87 4.60; Cl7 2.77 1.25 7.68; Cl8 0.94 3.14 5.61; Cl(l) -3.09 -0.06 1.69; Cl(l) 1.38 2.92 1.90; Cl(l) 3.23 0.00 1.67"}, "notes": ["Si2Cl6* is bound differently on the clean face (Cl to 1 Co (×3); Si to 1 Co), so the two faces' values are of unlike states."], "doubts": ["Some of these results are doubtful; see the notes after them."], "notes_on_the_results": {"doubts": ["In rev-vdW-DF2 2 of 5 starts of Si2Cl6* on the clean face didn't stay as they were. The lowest of those became SiCl2SiCl3* + Cl*, 0.03 eV above the given state, which may be short-lived."]}, "run_times": ["a search for a fragment's layers with the learned potential PET-MAD (114 atoms): 3,923 s on 16 vCPUs (AMD EPYC).", "anneals by molecular dynamics, and relaxations with a learned potential, and not DFT (104 atoms): 164 s on one shared H100.", "relaxations with a learned potential, and not DFT, 2 runs (104 to 112 atoms): 1 to 2 s each on one shared H100.", "rev-vdW-DF2 relaxation of a slab in our DFT code, 9 runs (104 to 112 atoms): 70 to 496 s each on 16 vCPUs (AMD EPYC, Intel Xeon).", "rev-vdW-DF2 single point on a slab in our DFT code, with a search for lower electronic states, 4 runs (104 to 112 atoms): 26 to 637 s each on 16 vCPUs (AMD EPYC).", "a search for a fragment's poses with the learned potential PET-MAD (104 atoms): 1,308 s on 16 vCPUs (AMD EPYC).", "a search for a fragment's poses among spectators with the learned potential PET-MAD (112 atoms): 531 s on 16 vCPUs (AMD EPYC).", "r²SCAN+rVV10 single point on a slab in our DFT code, with a search for lower electronic states, 2 runs (104 to 112 atoms): 163 to 194 s each on 16 vCPUs (AMD EPYC).", "optB88-vdW single point on a slab in our DFT code, with a search for lower electronic states, 2 runs (104 to 112 atoms): 53 to 96 s each on 16 vCPUs (AMD EPYC, Intel Xeon).", "RPBE single point on a slab in our DFT code, with a search for lower electronic states, 2 runs (104 to 112 atoms): 44 to 74 s each on 16 vCPUs (AMD EPYC, Intel Xeon).", "rev-vdW-DF2 force constants of an adsorbate by finite differences in our DFT code, 2 runs (112 atoms): 472 to 485 s each on 16 vCPUs (AMD EPYC)."]}